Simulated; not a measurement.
{"defect": "interstitial O", "place": "3.2 Å into the amorphous ZrO₂ from interface 3, the second interface of SiO₂ with ZrO₂", "stack": "ZrO₂/SiO₂ on Si(001)", "series": ["interstitial O in a stack of ZrO₂/SiO₂ on Si(001), by its depth at interface 3, the second interface of SiO₂ with ZrO₂"], "model": "The clean cell has 289 atoms and is 10.9 × 10.9 Å in the plane. It repeats 16 Å of Si, 6 Å of amorphous SiO₂, 10 Å of amorphous ZrO₂ and 6 Å of amorphous SiO₂, with no vacuum. The cell is a periodic stack of 16 Å of Si(001), at its own r²SCAN lattice in the plane, and 10 Å of amorphous ZrO₂, of about 5.5 g/cm³, with 6 Å of amorphous SiO₂ between them on each side. The channel's two faces have 24 Si–O and 4 Si–H bonds, and 2 Si–Si between their own atoms. The film has just enough oxygen to close every shell. The learned potentials NEP89 and PET-MAD melted the film and cooled it over about 160 ps, with restraints that kept the faces' chosen bonds, the layers and a small dipole, and kept it from crystallising. It was chosen from several such quenches for a clean gap and a weak field in the channel, in r²SCAN, as HfO₂/SiO₂ on Si(001), whose elements were then changed. r²SCAN made and undid 12 defects in it, to let it settle, and relaxed its atoms and its period. A real interface has many local structures, and this is only one model.", "method": "Plane-wave PAW DFT in our DFT code, with waves that fade out about a cutoff of 510 eV and end at 561, the one k-point (¼, ¼, ¼) and 0.01 eV of Gaussian smearing. The meta-GGA r²SCAN and the screened hybrid HSE06 each relaxed all the atoms, at a fixed lattice. The learned potential PET-MAD, which knows no charge, relaxed 122 starts near this site and proposed 30 forms. Rough neutral single points, and then the relaxed states' orbitals, suggested which charges could be stable with the Fermi level between about -1.6 and 1.8 eV on HSE06's scale below. No charge past ±4 was tried, nor past ±2 in a cell that differs from the clean one only by an O atom or an added H. r²SCAN relaxed the likeliest forms, and some that were built by rule, with the charge 0, −1 or −2. In each charge that it held, it also relaxed any new form among the lowest two that another learned potential found from those forms and 32 or more distortions. That search had two rounds, whose starts and forms are counted together, repeats included. The second had more and other distortions, and handed up to twice as many forms to r²SCAN. HSE06 relaxed the lowest of them and further starts, with the charge −1 or −2. Each charge's lowest state was then solved again, in every functional, with a free spin and a search for lower electronic states. A charge counts only if it stays at the defect. Its periodic images are removed by this study's own solution of Komsa and Pasquarello's model, with a Gaussian charge and a fitted dipole between layers of calculated permittivity, lined up at the far atoms. As a check, HSE06 relaxed each state again in a cell of twice the area, without that search. A layer's band edges are calculated apart, in the same functional on a k-mesh, and lined up by the potential at its inner atoms. They are the bulk material's, and lack a thin layer's confinement, though a monolayer's are those of the lone sheet. A crystal's have r²SCAN's shift from spin–orbit coupling, which nothing else has, and a glass's lie in the tails of its bands. No energy has vibrations or temperature.", "known_errors": "Against 10 measured levels of dangling bonds at Si and SiC under SiO₂, HSE06 was 0.58 eV off on average (28% of the gap). That failed our check, as it did no better between like cases than predicting no change. On Si its +1/0 levels were on average 0.31 eV too low (28%), and its 0/−1 levels 0.13 eV too high (12%). On SiC those of a C adatom over a second-layer C, which may not be the measured centre, were 2.01 eV too high (62%). Against 46 measured levels of main-group defects in bulk crystals, placed in the middle of such stacks' channels, HSE06 gave a value for 43, and was 0.13 eV off on average (7% of the gap). That missed our marks, but beat predicting no change between like cases. Against 24 measured levels of transition metals placed likewise, HSE06 was 0.18 eV off on average (13% of the gap). That passed our check. Against 9 measured levels in insulators, which are less surely assigned, HSE06 gave a value for 7, and was 0.54 eV off on average (8% of the insulator's calculated gap), mostly too low. That missed our marks, but beat predicting no change between like cases. Against 36 measured valence offsets at insulators, HSE06 was 0.73 eV off on average (36% of their size), mostly too low. That missed our marks, but beat predicting no change between like cases. HSE06's isotropic hyperfine couplings were a median of 22% from 9 measured ones. That missed our marks, but beat predicting no change between like cases. This stack's HSE06 barrier for holes from Si into amorphous SiO₂, as a mean over its interfaces, is 0.61 eV (14%) under the median of 4 laboratories' measurements. This stack's HSE06 barrier for electrons from the valence edge of Si into amorphous SiO₂, as a mean over its interfaces, is 0.63 eV (15%) under the median of 2 laboratories' measurements. A 4×4 k-mesh moved r²SCAN's formation energies of seven defects by up to 0.03 eV (about 1%) in a stack on Si that is 12 Å wide, and a Si vacancy's by 0.18 eV (about 5%) in one of 11 Å. The search for forms had one round unless the method says two, and it can miss a lower one, above all in a glass. After one round, a harder search put some charge over 0.1 eV lower in r²SCAN in 18 of 70 random defects, by 0.55 eV on average (19% of those formation energies) and up to 1.3. After two, a third round did so in 8 of 50 others, by 0.47 eV on average (23% of those formation energies) and up to 1.0. A state with fewer than two unpaired electrons had our DFT code's light search for lower electronic states, and its standard one lowered none of 180 such states. In 139 defects, VASP's r²SCAN levels on the same structures differed by 0.02 eV on average (0.8% of the first layer's HSE06 gap).", "notes": ["None of the other charges that were tried gave HSE06 a deep level in that range. This cell can't show a shallow level.", "The defect may have further levels in its own layer's wider gap, since a charge whose orbital lies in the bands of Si can't be kept on it here.", "In the cell of twice the area, the stack rearranged far from the defect in charge −2, so that gives no check."], "conventions": "Edges, levels and orbitals count from each functional's own valence edge of Si, where that layer comes nearest to the defect. A formation energy has the Fermi level there, and exchanges atoms with O₂ molecules. Atoms keep their numbers in the clean stack. The near atoms' places count from the defect's centre, with z across the layers. Each is at its periodic image nearest that, so a bond may cross the cell's edge. An IAO charge is an atom's charge in our DFT code's intrinsic atomic orbitals.", "band_edges_eV": {"HSE06": {"Si": {"valence": 0.0, "conduction": 1.13}, "amorphous ZrO₂": {"valence": -3.24, "conduction": 1.82}, "amorphous SiO₂": {"valence": -3.85, "conduction": 3.62}}, "HISS": {"Si": {"valence": 0.0, "conduction": 1.41}, "amorphous ZrO₂": {"valence": -3.66, "conduction": 2.19}, "amorphous SiO₂": {"valence": -4.37, "conduction": 4.17}}, "TASK": {"Si": {"valence": 0.0, "conduction": 1.0}, "amorphous ZrO₂": {"valence": -3.01, "conduction": 1.67}, "amorphous SiO₂": {"valence": -3.62, "conduction": 4.88}}, "r²SCAN": {"Si": {"valence": 0.0, "conduction": 0.76}, "amorphous ZrO₂": {"valence": -2.78, "conduction": 1.22}, "amorphous SiO₂": {"valence": -3.26, "conduction": 3.1}}, "G₀W₀ from HSE06, in the bulk crystal, on HSE06's scale, with no like correction to the defect's levels": {"known_error": "G₀W₀'s edges aren't shown to be better than the hybrids'. It has no vertex terms or vibrations, its gap of Si is 1.41 eV, or 26% over the 1.12 measured at room temperature, and a start from r²SCAN made seven crystals' gaps 6 to 15% narrower.", "Si": {"valence": -0.55, "conduction": 0.86}}}, "lowest held charges as the Fermi level rises through the gap of Si": {"HSE06": ["−2"], "HISS": ["−2"], "TASK": ["−2"], "r²SCAN": ["−2"]}, "charge_states": [{"charge": "−2", "in_HSE06": {"net_spin_moment_mu_B": 0, "atoms": [{"atom": "O290", "bonds_angstrom": {"Zr136": 2.034, "Zr287": 2.179, "Zr204": 2.297}, "bond_angles_degrees": [101.7, 106.9, 151.4], "iao_charge": -0.83}, {"atom": "Zr136", "bonds_angstrom": {"O226": 2.011, "O290": 2.034, "O288": 2.1, "O238": 2.122, "O124": 2.147, "O167": 2.147}, "iao_charge": 1.57, "iao_charge_in_the_clean_stack": 1.61}, {"atom": "O165", "bonds_angstrom": {"Zr148": 2.011, "Zr168": 2.191, "Zr274": 2.246}, "bond_angles_degrees": [110.0, 110.4, 117.1], "iao_charge": -0.81, "iao_charge_in_the_clean_stack": -0.82}, {"atom": "Zr150", "bonds_angstrom": {"O247": 2.006, "O246": 2.086, "O218": 2.112, "O248": 2.134, "O261": 2.26, "O124": 2.266}, "iao_charge": 1.66, "iao_charge_in_the_clean_stack": 1.65}, {"atom": "O178", "bonds_angstrom": {"Si222": 1.591, "Zr250": 2.097}, "bond_angles_degrees": [111.4], "iao_charge": -0.9, "iao_charge_in_the_clean_stack": -0.91}, {"atom": "Zr253", "bonds_angstrom": {"O197": 1.99, "O179": 2.053, "O195": 2.078, "O231": 2.114, "O121": 2.157, "O244": 2.436}, "iao_charge": 1.62, "iao_charge_in_the_clean_stack": 1.61}, {"atom": "O259", "bonds_angstrom": {"Si189": 1.612, "Zr260": 1.954}, "bond_angles_degrees": [171.4], "iao_charge": -0.85, "iao_charge_in_the_clean_stack": -0.87}], "new_bonds_angstrom": {"O124–Zr150": 2.27, "Zr126–O207": 2.57, "Zr136–O290": 2.03, "O165–Zr274": 2.25, "Zr204–O290": 2.3, "O244–Zr253": 2.44, "Zr287–O290": 2.18}, "broken_bonds_angstrom": {"Zr136–O165": 3.35, "Zr150–O178": 2.9, "Zr253–O259": 3.29}, "largest_move_of_a_host_atom_angstrom": {"within 5 Å": 0.67, "beyond": 0.74}, "included_correction_for_periodic_images_eV": -0.69, "near_atoms_angstrom": {"O290": [0.0, 0.0, 0.0], "Zr136": [-0.02, -1.98, -0.47], "Zr287": [-2.07, 0.68, -0.05], "Zr204": [2.24, 0.38, 0.33], "O227": [-0.66, 2.45, -0.15], "O124": [-1.88, -1.24, -1.24], "O219": [1.3, 0.85, 2.14], "O288": [2.04, -1.69, -0.17], "O226": [-0.35, -2.65, 1.39], "Zr126": [0.27, 2.59, 1.54], "O238": [0.45, -1.68, -2.52], "O212": [-1.89, 1.27, -2.11], "O207": [-2.05, 1.55, 1.89], "O128": [0.42, 1.01, -3.08], "O248": [-3.06, -0.76, 1.02], "Zr176": [-1.18, -0.49, -3.13], "O137": [2.07, 2.63, 0.59], "O167": [-0.84, -3.95, -0.68], "O261": [-4.14, 0.29, -1.25], "Zr150": [-3.95, -1.86, -0.57], "Zr168": [3.29, -2.98, -1.24], "O165": [1.9, -4.66, -1.03], "O247": [4.94, -1.71, -0.66], "Zr148": [2.44, 4.74, 0.21], "O218": [-4.34, -1.8, -2.65], "O246": [-3.72, -3.91, -0.89], "Si222": [-3.44, -3.33, 3.08], "O178": [-4.51, -3.28, 1.9], "O197": [-3.41, -4.15], "Zr274": [1.38, 5.39, -3.05], "O244": [-4.32, 4.38, -2.23], "O179": [-3.09, -4.66, -3.66], "Zr250": [4.75, -4.54, 2.29], "O231": [-1.79, 4.86, -5.33], "Zr253": [-3.74, 4.52, -4.59], "O121": [-3.61, 3.46, -6.47], "O195": [5.21, 5.11, -5.05], "Zr260": [-4.49, -3.37, -7.34], "Si189": [-3.97, 4.05, -7.94], "O259": [-4.33, -5.29, -7.64]}}, "higher_forms_without_the_electronic_search": {"r²SCAN": [{"eV_higher": 0.3, "net_spin_moment_mu_B": 0, "new_bonds_angstrom": {"Zr174–O290": 2.05, "Zr204–O290": 2.15, "Zr283–O290": 2.08}, "broken_bonds_angstrom": {"O173–Zr208": 3.08, "Zr174–O279": 3.1, "Zr239–O273": 2.83}}, {"eV_higher": 0.67, "net_spin_moment_mu_B": 0, "new_bonds_angstrom": {"Zr174–O290": 2.02, "Zr208–O290": 2.25, "Zr283–O290": 2.11}, "broken_bonds_angstrom": {"O173–Zr208": 3.65, "Zr174–O279": 2.83, "Zr176–O200": 3.3}}]}}], "to_add_to_HSE06's_formation_energies_eV": {"with O from amorphous ZrO₂ that is in equilibrium with the element Zr": 5.16, "with O from amorphous SiO₂ that is in equilibrium with the element Si": 4.29}, "charges_tried_and_not_held": {"HSE06": {"−1": "a hole lay in the stack's own filled states, wholly or in part"}, "r²SCAN": {"−1": "a hole lay in the stack's own filled states, wholly or in part"}}, "agreement_of_the_functionals": {"formation_energies_of_one_sign": "1 of 1"}, "run_times": ["r²SCAN relaxation in our DFT code, 14 runs (289 to 290 atoms): 106 to 665 s each on 16 vCPUs (AMD EPYC, Intel Xeon, Intel Xeon 6975P-C).", "search of the defect's forms with the learned potential PET-MAD, 2 runs (290 atoms): 607 to 826 s each on 16 vCPUs (AMD EPYC).", "r²SCAN single point with a search for lower states in our DFT code, 2 runs (289 to 290 atoms): 267 to 380 s each on 16 vCPUs (AMD EPYC).", "r²SCAN rough single points on the proposed forms in our DFT code, 6 runs (290 atoms): 135 to 560 s each on 16 vCPUs (AMD EPYC, Intel Xeon).", "relaxations with a learned potential, and not DFT, 2 runs (290 atoms): 8 to 9 s each on one shared H100.", "r²SCAN relaxation in our DFT code, 2 runs (289 to 290 atoms): 21 to 29 s each on one H100.", "r²SCAN single point with a search for lower states in our DFT code (290 atoms): 17 s on one H100.", "HSE06 relaxation in our DFT code (289 atoms): 528 s on 32 vCPUs (AMD EPYC).", "HSE06 single point with a search for lower states in our DFT code (289 atoms): 1,065 s on 32 vCPUs (AMD EPYC).", "HSE06 relaxation in our DFT code, 4 runs (290 to 579 atoms): 27 to 110 s each on one H100.", "HSE06 single point with a search for lower states in our DFT code (290 atoms): 62 s on one H100.", "HISS single point with a search for lower states in our DFT code (290 atoms): 78 s on one H100.", "HISS single point with a search for lower states in our DFT code (289 atoms): 1,199 s on 32 vCPUs (AMD EPYC).", "TASK single point with a search for lower states in our DFT code (290 atoms): 19 s on one H100.", "TASK single point with a search for lower states in our DFT code (289 atoms): 371 s on 16 vCPUs (AMD EPYC)."]}